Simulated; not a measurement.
{"material": "amorphous As₂₀Ge₁₀Te₄₈S₂₂", "family": "selector and phase-change alloys", "design": {"base": "Te", "second": "Ge", "second_percent": 10, "third": "S", "third_percent": 22, "fourth": "As", "fourth_percent": 20}, "nominal_atomic_percent": {"As": 20.0, "Ge": 10.0, "S": 22.0, "Te": 48.0}, "method": "One cell of this glass, which learned potentials quenched from the melt and DFT then relaxed. One cell's values scatter about the glass's. The melts were cooled under a load, which was chosen to bring six trial glasses near their measured densities. So fast a quench leaves more disorder than a real glass has, and the composition may really crystallise or unmix. The cells were relaxed in r²SCAN+rVV10 at one k-point, without spin, first by VASP and then more tightly by our DFT code, which moved this cell's atoms by up to 0.04 Å. The density, the neighbours, the spectrum and HSE06's levels are our DFT code's, of the cells as it left them. The moduli, the formation energy and any dielectric constant are VASP's, of the cells as VASP had left them. A cell counts as relaxed if no force is over 0.15 eV/Å. A learned potential proposes how the ions follow a strain or a field, and directions in which it slides are pinned. That can leave one cell's modulus a fifth too high. The moduli are Voigt's averages, an upper bound. Neighbours are counted within 0.4 Å of the sum of their covalent radii but not across four-membered rings, and their means are over the atoms. The mean bond length averages each kind of bond's median. The formation energy is from the elements' crystals and molecules, whose runs had their own cutoff and k-meshes, with no correction. The electrons' responses are plain r²SCAN's. The spectrum is our DFT code's, of independent electrons on a 2×2×2 mesh, with the empty bands raised by HSE06's shift. Tauc's line is fitted where α is 100,000 to 400,000 per cm. The index is at 1550 nm, from that spectrum alone. The index leaves out the defects' absorption, below the Tauc gap or under 0.25 eV in r²SCAN. From that cut up to the foot of the range of Tauc's fit, or to 0.2 eV above the cut if that is higher, ε₂ is capped by a curve of Tauc's form, (1 − cut/E)², which is scaled to meet the spectrum there, so that ε₂ falls to zero with no step. That shape is a choice. The cut, and the share of ε₂ that the cap keeps, are the whole glass's. A nearly gapless cell's index can be a fifth from the others'. In plain r²SCAN this cell's gap is 0.25 eV at Γ, but 0.09 eV on the spectrum's mesh, so a gap at Γ overstates its band gap.", "check_against_measurements": {"summary": "Against measurements on chalcogenide films and glasses, this method's mean error, and its root-mean-square error in a change, were: density 3% low and 4% (32 cases, and 1 with no value); Young's modulus 14% low and 20% (32 cases); index 7% high and 11% (18 cases); dielectric constant κ 4% high and 24% (8 cases, and 2 with no value); Tauc gap 22% low and 29% (27 cases). Over amorphous materials of all sorts, they were 1% high and 2% for 50 bond lengths, and 1% high and 13% for 53 coordination numbers. Between like materials the Tauc gap did no better than predicting no change. There were too few cases to judge dielectric constant κ. No formation energy or thermal conductivity was compared. The check didn't have the cap on the spectrum, or our DFT code's relaxation, spectra and levels, so the errors with those are untested.", "properties": {"density": {"bar": "met", "least_change_taken_as_resolved": "10%"}, "Young's modulus": {"bar": "missed, with an error in a change of 20%, against a bar of 13% and 44% for predicting no change", "least_change_taken_as_resolved": "22%"}, "refractive index": {"bar": "missed, with an error in a change of 11%, against a bar of 3.5% and 22% for predicting no change", "least_change_taken_as_resolved": "13%"}, "mean bond length": {"bar": "missed, with an error in a change of 2.7% among films, against a bar of 2% and 22% for predicting no change", "least_change_taken_as_resolved": "4%"}, "mean coordination number": {"bar": "missed, with an error in a change of 13% (15% among films), against a bar of 10% and 69% for predicting no change", "least_change_taken_as_resolved": "17%"}}, "failed": {"Tauc gap, between like materials": "an error in a change of 29%, against a bar of 9% and 24% for predicting no change"}}, "atoms_in_the_cell": {"As": 20, "Ge": 10, "S": 22, "Te": 48}, "density_g_per_cm3": 4.793, "youngs_modulus_gpa": null, "mean_coordination": 2.44, "mean_bond_length_angstrom": 2.537, "formation_energy_ev_per_atom": 0.011, "refractive_index": 3.664, "tauc_gap_ev": 0.803, "bulk_modulus_gpa": null, "shear_modulus_gpa": null, "hse06_gap_between_levels_at_gamma_ev": 0.454, "failures": ["It gave no response to a field. As VASP had left it, its gap in r²SCAN is under 0.25 eV, which is too narrow for a finite field."], "structure_from_the_learned_potential": {"cubic_cell_side_angstrom": 14.572, "positions_angstrom": {"As": [[0.99, 0.826, 1.471], [6.907, 9.356, 3.855], [11.382, 2.521, 5.938], [5.825, 14.319, 4.908], [7.822, 4.454, 10.078], [1.818, 1.299, 9.158], [1.99, 4.601, 9.257], [12.876, 13.154, 0.76], [8.096, 12.471, 10.266], [6.169, 3.585, 4.133], [3.778, 2.853, 9.408], [11.723, 1.089, 8.603], [12.044, 12.154, 13.24], [1.278, 0.024, 3.846], [12.639, 1.288, 2.793], [5.189, 4.749, 12.417], [9.734, 7.039, 12.129], [11.808, 0.806, 0.492], [6.532, 7.255, 0.522], [11.094, 7.811, 4.999]], "Ge": [[4.19, 13.805, 1.955], [13.674, 9.504, 9.485], [6.86, 10.107, 7.779], [1.907, 9.31, 14.333], [13.807, 4.128, 7.287], [13.853, 9.025, 13.063], [14.07, 12.868, 4.029], [1.282, 7.371, 7.482], [10.298, 10.453, 8.446], [13.107, 12.449, 7.933]], "S": [[5.75, 5.433, 10.361], [0.394, 7.64, 14.423], [13.595, 2.715, 5.529], [0.383, 13.725, 0.042], [9.472, 10.659, 10.511], [3.038, 6.468, 8.547], [13.638, 0.037, 8.029], [11.912, 8.917, 8.243], [13.758, 7.956, 11.083], [1.51, 3.688, 7.241], [6.048, 0.276, 2.713], [13.852, 6.387, 7.653], [11.301, 4.409, 7.088], [3.006, 13.167, 3.781], [7.358, 12.278, 8.137], [8.892, 9.284, 7.167], [3.144, 0.878, 0.867], [12.108, 13.949, 4.059], [10.88, 12.44, 7.578], [13.53, 11.649, 10.02], [1.078, 9.401, 8.476], [0.76, 10.702, 12.978]], "Te": [[10.842, 10.076, 3.663], [6.203, 13.88, 13.353], [3.167, 4.882, 1.362], [7.147, 1.473, 11.564], [7.524, 3.732, 7.533], [8.391, 5.138, 13.275], [11.013, 4.394, 0.157], [2.309, 13.971, 10.958], [12.814, 3.269, 9.75], [12.267, 7.142, 2.816], [11.603, 9.714, 14.05], [4.98, 8.266, 2.467], [7.79, 0.985, 8.249], [2.321, 3.904, 3.817], [4.034, 8.573, 13.015], [14.484, 11.323, 6.082], [9.435, 12.761, 13.577], [9.822, 1.999, 11.974], [9.128, 11.979, 4.754], [0.739, 3.423, 13.51], [4.885, 11.776, 0.519], [4.513, 1.948, 5.546], [5.172, 10.128, 5.823], [7.131, 6.628, 6.258], [3.739, 2.515, 11.993], [0.344, 6.155, 3.744], [7.685, 9.373, 14.046], [14.076, 10.709, 2.428], [13.674, 4.02, 1.17], [5.884, 11.471, 11.46], [8.264, 0.592, 5.506], [12.098, 5.89, 12.692], [8.802, 7.959, 1.646], [5.83, 9.035, 9.848], [4.285, 13.007, 9.257], [2.918, 6.089, 12.49], [9.101, 6.081, 4.371], [11.024, 14.367, 10.831], [7.276, 11.685, 2.701], [2.766, 14.413, 7.185], [9.449, 14.538, 1.147], [5.717, 3.812, 1.543], [2.245, 10.364, 2.115], [4.723, 5.471, 5.13], [1.865, 8.032, 5.038], [10.572, 2.827, 3.33], [9.365, 6.473, 9.576], [13.823, 1.682, 11.98]]}}, "structure_relaxed_by_dft": {"cubic_cell_side_angstrom": 14.639, "positions_angstrom": {"As": [[0.864, 1.002, 1.628], [6.761, 8.991, 3.995], [11.401, 2.432, 5.875], [5.668, 14.348, 5.012], [7.848, 4.326, 10.245], [1.743, 1.169, 9.278], [1.921, 4.501, 9.177], [12.972, 13.353, 0.817], [7.993, 12.433, 10.238], [6.409, 3.476, 4.306], [3.713, 2.741, 9.399], [11.707, 1.112, 8.63], [12.278, 12.394, 13.26], [1.221, 0.166, 3.99], [12.497, 1.412, 2.748], [5.044, 4.8, 12.347], [9.819, 7.187, 12.17], [11.721, 0.846, 0.447], [6.85, 7.124, 0.405], [11.537, 8.596, 4.758]], "Ge": [[4.062, 14.16, 2.015], [13.781, 9.481, 9.535], [6.967, 9.899, 7.893], [2.04, 9.366, 14.367], [13.745, 4.126, 7.142], [14.046, 9.133, 13.083], [14.09, 13.084, 4.126], [1.244, 7.354, 7.366], [10.359, 10.45, 8.533], [13.154, 12.467, 7.974]], "S": [[5.75, 5.287, 10.24], [0.455, 7.788, 14.554], [13.557, 2.834, 5.277], [0.446, 13.973, 0.136], [9.501, 10.698, 10.572], [2.996, 6.264, 8.232], [13.629, 0.006, 8.075], [11.929, 8.849, 8.45], [14.032, 7.962, 11.159], [1.294, 3.436, 7.274], [6.111, 0.069, 2.785], [13.874, 6.388, 7.44], [11.355, 4.302, 7.147], [2.907, 13.318, 3.772], [7.321, 12.123, 8.116], [9.023, 9.249, 7.212], [3.054, 1.361, 1.263], [12.109, 14.115, 4.091], [10.929, 12.408, 7.598], [13.633, 11.639, 10.046], [1.057, 9.365, 8.406], [0.926, 10.797, 13.026]], "Te": [[10.881, 10.656, 3.198], [6.444, 13.886, 13.442], [3.434, 5.034, 1.724], [7.051, 1.611, 11.928], [7.97, 3.384, 7.757], [8.354, 5.395, 13.346], [10.896, 4.556, 0.267], [2.36, 14.006, 11.157], [12.762, 3.228, 9.819], [12.617, 7.686, 2.56], [11.747, 9.917, 13.852], [4.884, 8.197, 2.382], [7.159, 0.777, 8.532], [2.644, 4.382, 4.233], [4.106, 8.415, 13.136], [14.442, 11.34, 6.023], [9.607, 12.726, 13.578], [9.844, 1.851, 12.196], [8.872, 12.009, 4.558], [0.548, 3.505, 13.576], [4.122, 12.46, 0.05], [4.437, 2.033, 5.42], [5.153, 9.508, 6.103], [8.066, 6.276, 6.265], [3.681, 2.494, 11.999], [0.367, 6.397, 3.505], [7.666, 9.432, 14.111], [14.465, 10.979, 2.475], [13.573, 4.089, 1.176], [5.881, 11.322, 11.494], [8.041, 0.47, 5.863], [12.137, 6.062, 12.937], [8.901, 8.153, 1.66], [5.962, 8.885, 10.016], [4.201, 12.952, 9.353], [2.798, 6.1, 12.303], [10.044, 6.465, 4.253], [10.857, 14.402, 10.758], [6.795, 11.37, 2.893], [2.645, 14.337, 7.308], [9.63, 14.196, 1.27], [5.941, 3.86, 1.725], [2.615, 10.625, 1.999], [5.499, 5.694, 5.308], [1.88, 8.176, 4.966], [10.274, 2.652, 3.378], [9.489, 6.273, 9.696], [13.833, 1.691, 12.041]]}}, "structure_as_vasp_had_left_it": {"cubic_cell_side_angstrom": 14.641, "positions_angstrom": {"As": [[0.855, 0.997, 1.63], [6.766, 9.002, 3.987], [11.381, 2.438, 5.896], [5.663, 14.348, 5.009], [7.854, 4.33, 10.255], [1.75, 1.168, 9.27], [1.925, 4.499, 9.178], [12.974, 13.35, 0.824], [8.01, 12.44, 10.236], [6.406, 3.482, 4.299], [3.724, 2.74, 9.396], [11.722, 1.11, 8.621], [12.283, 12.399, 13.262], [1.22, 0.163, 3.994], [12.499, 1.418, 2.758], [5.05, 4.792, 12.358], [9.812, 7.184, 12.189], [11.729, 0.851, 0.45], [6.828, 7.127, 0.417], [11.547, 8.601, 4.757]], "Ge": [[4.059, 14.163, 2.011], [13.789, 9.484, 9.535], [6.976, 9.91, 7.881], [2.043, 9.369, 14.361], [13.746, 4.12, 7.158], [14.041, 9.131, 13.085], [14.09, 13.08, 4.129], [1.249, 7.356, 7.371], [10.368, 10.456, 8.522], [13.166, 12.47, 7.974]], "S": [[5.753, 5.288, 10.253], [0.457, 7.786, 14.556], [13.541, 2.815, 5.301], [0.446, 13.966, 0.142], [9.51, 10.698, 10.566], [3.003, 6.261, 8.236], [13.645, 0.01, 8.07], [11.944, 8.856, 8.431], [14.022, 7.956, 11.159], [1.3, 3.435, 7.274], [6.109, 0.078, 2.785], [13.878, 6.388, 7.446], [11.348, 4.314, 7.155], [2.905, 13.317, 3.772], [7.34, 12.135, 8.113], [9.032, 9.252, 7.197], [3.044, 1.365, 1.264], [12.108, 14.116, 4.098], [10.94, 12.418, 7.59], [13.636, 11.645, 10.051], [1.075, 9.369, 8.419], [0.918, 10.801, 13.022]], "Te": [[10.885, 10.656, 3.188], [6.445, 13.888, 13.438], [3.403, 5.034, 1.727], [7.061, 1.618, 11.92], [7.971, 3.389, 7.758], [8.35, 5.38, 13.36], [10.89, 4.542, 0.272], [2.366, 14.004, 11.154], [12.768, 3.235, 9.817], [12.597, 7.656, 2.556], [11.74, 9.919, 13.855], [4.881, 8.202, 2.381], [7.156, 0.781, 8.551], [2.624, 4.367, 4.245], [4.102, 8.422, 13.106], [14.455, 11.333, 6.025], [9.606, 12.734, 13.578], [9.864, 1.856, 12.193], [8.881, 12.027, 4.557], [0.562, 3.496, 13.588], [4.122, 12.467, 0.039], [4.438, 2.038, 5.432], [5.152, 9.535, 6.094], [8.058, 6.279, 6.278], [3.687, 2.48, 12.001], [0.373, 6.387, 3.509], [7.658, 9.431, 14.117], [14.459, 10.972, 2.473], [13.576, 4.089, 1.187], [5.887, 11.327, 11.491], [8.036, 0.474, 5.864], [12.136, 6.057, 12.946], [8.897, 8.145, 1.665], [5.961, 8.89, 9.998], [4.21, 12.946, 9.35], [2.795, 6.085, 12.314], [10.051, 6.465, 4.259], [10.866, 14.4, 10.755], [6.805, 11.386, 2.884], [2.649, 14.332, 7.3], [9.626, 14.213, 1.27], [5.917, 3.862, 1.717], [2.615, 10.624, 1.997], [5.494, 5.698, 5.308], [1.877, 8.184, 4.97], [10.262, 2.647, 3.379], [9.49, 6.287, 9.703], [13.845, 1.688, 12.043]]}}, "notes_on_the_results": {"why_null": "Values of youngs_modulus_gpa, bulk_modulus_gpa and shear_modulus_gpa that aren't known to be sound are left out."}, "run_times": ["melt and quench on a learned NEP in LAMMPS, and an anneal on PET-MAD-S 1.6, 6 runs (100 atoms): 761 to 1,229 s each on 4 vCPUs (AMD EPYC, Intel Xeon).", "r²SCAN+rVV10 relaxation in our DFT code, 6 runs (100 atoms): 79 to 309 s each on 8 vCPUs (AMD EPYC, Intel Xeon).", "r²SCAN optical spectrum and HSE06 levels in our DFT code, 6 runs (100 atoms): 120 to 272 s each on 16 vCPUs (AMD EPYC, Intel Xeon)."]}